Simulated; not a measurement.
{"series": "A free film of monoclinic (P2₁/c) ZrO2 with (-111) faces, 5 layers of cations thick, bare", "what_changes": "the strain", "about": "These values are gathered from the members' own records, and the series may have further members that aren't given here. A pair of members is compared in the methods that have both. The methods disagree on it if two put it in opposite orders, each by more than any stated margin, and it's otherwise too close to tell if one is within that margin. Signs are counted likewise. A percentage is null where the mean size is within the margin. Agreement between methods doesn't show that they're right.", "quantities": [{"quantity": "the mean surface energy of its two faces, in J/m²", "methods_and_checks": ["Single points, in VASP unless another code is named, on r²SCAN+rVV10 structures that the learned potential PET-MAD searched, at 0 K with static nuclei. One-shot HSE06 is HSE06's energy and levels on r²SCAN+rVV10's orbitals, without self-consistency. r²SCAN+rVV10's bare surface energies, as means over Wulff shapes, against 17 measured on oxides, nearly all by calorimetry on powders: 28% off on average (our mark is 25%), and 7 are too large in size; the changes between them are 79% off (mark 50%), and 37 of 49 go the right way. This missed our marks. The measurements disagree too: monoclinic ZrO2 has 3.45 J/m² by its heat of solution (Radha et al., 2009), and 1.93 by that of adsorbing water (Drazin and Castro, 2015). r²SCAN+rVV10's shifts of the outer atoms, against 18 from diffraction on TiO2, Al2O3, MgO and ZnO: 64% off on average (our mark is 40%), and 12 are too large in size; 16 of 18 have the right sign. This missed our marks. A search with twice the effort, from another seed, found a lower form, by over 0.02 J/m², in 0 of 40 bare films that keep their phase. The largest gain was 0.00 J/m², or 0% of their mean surface energy. The records give the forms so found, but a film with no such start may have missed as much."], "members": [{"member": "at -3% biaxial strain", "r²SCAN+rVV10": 1.254, "r²SCAN": 0.999, "PBEsol": 0.966, "LDA": 1.216, "one-shot HSE06": 0.884}, {"member": "at -1.5% biaxial strain", "r²SCAN+rVV10": 1.317, "r²SCAN": 1.085, "PBEsol": 1.027, "LDA": 1.245, "one-shot HSE06": 0.979}, {"member": "at its crystal's own lattice", "r²SCAN+rVV10": 1.363, "r²SCAN": 1.14, "PBEsol": 1.082, "LDA": 1.294, "one-shot HSE06": 1.044}, {"member": "at +1.5% biaxial strain", "r²SCAN+rVV10": 1.411, "r²SCAN": 1.198, "PBEsol": 1.14, "LDA": 1.347, "one-shot HSE06": 1.112}, {"member": "at +3% biaxial strain", "r²SCAN+rVV10": 1.461, "r²SCAN": 1.256, "PBEsol": 1.196, "LDA": 1.398, "one-shot HSE06": 1.177}, {"member": "with its lattice free", "r²SCAN+rVV10": 1.333, "r²SCAN": 1.124, "PBEsol": 1.034, "LDA": 1.205, "one-shot HSE06": 1.01}], "agreement": {"margin": 0.02, "all methods": {"on_each_member's_sign": {"agree": 6, "disagree": 0}, "on_each_pair's_order": {"agree": 12, "disagree": 1, "too_close_to_tell": 2}}, "r²SCAN against r²SCAN+rVV10": {"on_each_member's_sign": {"agree": 6, "disagree": 0}, "on_each_pair's_order": {"agree": 13, "disagree": 0, "too_close_to_tell": 2}, "mean_difference": -0.223, "mean_absolute_difference_as_percent_of_the_mean_size": 16.4, "mean_absolute_difference_in_changes_between_members_as_percent_of_their_mean_size": 24.4}, "PBEsol against r²SCAN+rVV10": {"on_each_member's_sign": {"agree": 6, "disagree": 0}, "on_each_pair's_order": {"agree": 14, "disagree": 0, "too_close_to_tell": 1}, "mean_difference": -0.282, "mean_absolute_difference_as_percent_of_the_mean_size": 20.8, "mean_absolute_difference_in_changes_between_members_as_percent_of_their_mean_size": 17.4}, "LDA against r²SCAN+rVV10": {"on_each_member's_sign": {"agree": 6, "disagree": 0}, "on_each_pair's_order": {"agree": 13, "disagree": 0, "too_close_to_tell": 2}, "mean_difference": -0.0723, "mean_absolute_difference_as_percent_of_the_mean_size": 5.3, "mean_absolute_difference_in_changes_between_members_as_percent_of_their_mean_size": 35.8}, "one-shot HSE06 against r²SCAN+rVV10": {"on_each_member's_sign": {"agree": 6, "disagree": 0}, "on_each_pair's_order": {"agree": 14, "disagree": 0, "too_close_to_tell": 1}, "mean_difference": -0.322, "mean_absolute_difference_as_percent_of_the_mean_size": 23.7, "mean_absolute_difference_in_changes_between_members_as_percent_of_their_mean_size": 40.9}}}, {"quantity": "the film's energy over the compound's usual crystal, in meV per cation", "methods_and_checks": ["Single points, in VASP unless another code is named, on r²SCAN+rVV10 structures that the learned potential PET-MAD searched, at 0 K with static nuclei. One-shot HSE06 is HSE06's energy and levels on r²SCAN+rVV10's orbitals, without self-consistency. r²SCAN+rVV10's bare surface energies, as means over Wulff shapes, against 17 measured on oxides, nearly all by calorimetry on powders: 28% off on average (our mark is 25%), and 7 are too large in size; the changes between them are 79% off (mark 50%), and 37 of 49 go the right way. This missed our marks. The measurements disagree too: monoclinic ZrO2 has 3.45 J/m² by its heat of solution (Radha et al., 2009), and 1.93 by that of adsorbing water (Drazin and Castro, 2015). r²SCAN+rVV10's shifts of the outer atoms, against 18 from diffraction on TiO2, Al2O3, MgO and ZnO: 64% off on average (our mark is 40%), and 12 are too large in size; 16 of 18 have the right sign. This missed our marks. A search with twice the effort, from another seed, found a lower form, by over 0.02 J/m², in 0 of 40 bare films that keep their phase. The largest gain was 0.00 J/m², or 0% of their mean surface energy. The records give the forms so found, but a film with no such start may have missed as much."], "members": [{"member": "at -3% biaxial strain", "r²SCAN+rVV10": 414.2, "r²SCAN": 363.0, "PBEsol": 321.9, "LDA": 347.9, "one-shot HSE06": 317.7}, {"member": "at -1.5% biaxial strain", "r²SCAN+rVV10": 374.9, "r²SCAN": 320.0, "PBEsol": 289.6, "LDA": 328.7, "one-shot HSE06": 284.1}, {"member": "at its crystal's own lattice", "r²SCAN+rVV10": 377.4, "r²SCAN": 315.8, "PBEsol": 299.7, "LDA": 358.3, "one-shot HSE06": 289.1}, {"member": "at +1.5% biaxial strain", "r²SCAN+rVV10": 421.0, "r²SCAN": 353.7, "PBEsol": 349.3, "LDA": 427.2, "one-shot HSE06": 335.8}, {"member": "at +3% biaxial strain", "r²SCAN+rVV10": 498.7, "r²SCAN": 426.1, "PBEsol": 430.4, "LDA": 526.4, "one-shot HSE06": 415.9}, {"member": "with its lattice free", "r²SCAN+rVV10": 369.3, "r²SCAN": 311.4, "PBEsol": 286.5, "LDA": 333.7, "one-shot HSE06": 279.7}], "agreement": {"margin": 3.0, "all methods": {"on_each_member's_sign": {"agree": 6, "disagree": 0}, "on_each_pair's_order": {"agree": 11, "disagree": 4}}, "r²SCAN against r²SCAN+rVV10": {"on_each_member's_sign": {"agree": 6, "disagree": 0}, "on_each_pair's_order": {"agree": 13, "disagree": 1, "too_close_to_tell": 1}, "mean_difference": -60.9, "mean_absolute_difference_as_percent_of_the_mean_size": 14.9, "mean_absolute_difference_in_changes_between_members_as_percent_of_their_mean_size": 18.0}, "PBEsol against r²SCAN+rVV10": {"on_each_member's_sign": {"agree": 6, "disagree": 0}, "on_each_pair's_order": {"agree": 14, "disagree": 0, "too_close_to_tell": 1}, "mean_difference": -79.7, "mean_absolute_difference_as_percent_of_the_mean_size": 19.5, "mean_absolute_difference_in_changes_between_members_as_percent_of_their_mean_size": 20.2}, "LDA against r²SCAN+rVV10": {"on_each_member's_sign": {"agree": 6, "disagree": 0}, "on_each_pair's_order": {"agree": 12, "disagree": 2, "too_close_to_tell": 1}, "mean_difference": -22.2, "mean_absolute_difference_as_percent_of_the_mean_size": 8.2, "mean_absolute_difference_in_changes_between_members_as_percent_of_their_mean_size": 78.3}, "one-shot HSE06 against r²SCAN+rVV10": {"on_each_member's_sign": {"agree": 6, "disagree": 0}, "on_each_pair's_order": {"agree": 14, "disagree": 0, "too_close_to_tell": 1}, "mean_difference": -88.9, "mean_absolute_difference_as_percent_of_the_mean_size": 21.7, "mean_absolute_difference_in_changes_between_members_as_percent_of_their_mean_size": 10.5}}}, {"quantity": "the film's gap, in eV", "methods_and_checks": ["Single points, in VASP unless another code is named, on r²SCAN+rVV10 structures that the learned potential PET-MAD searched, at 0 K with static nuclei. One-shot HSE06 is HSE06's energy and levels on r²SCAN+rVV10's orbitals, without self-consistency. The crystals' ionisation energies in HSE06, one-shot or self-consistent, against 9 from photoemission on oxides and GaN: 7% off on average (our mark is 10%), and 3 are too large in size; the changes between them are 71% off (mark 50%), and 24 of 27 go the right way. This missed our marks. A search with twice the effort, from another seed, found a lower form, by over 0.02 J/m², in 0 of 40 bare films that keep their phase. The largest gain was 0.00 J/m², or 0% of their mean surface energy. The records give the forms so found, but a film with no such start may have missed as much. One-shot gaps are wider than self-consistent ones by 10% in TiO2, 32% in CeO2, and within 5% of them in our other compounds that had both."], "members": [{"member": "at -3% biaxial strain", "r²SCAN+rVV10": 4.14, "one-shot HSE06": 5.33}, {"member": "at -1.5% biaxial strain", "r²SCAN+rVV10": 3.95, "one-shot HSE06": 5.14}, {"member": "at its crystal's own lattice", "r²SCAN+rVV10": 3.92, "one-shot HSE06": 5.11}, {"member": "at +1.5% biaxial strain", "r²SCAN+rVV10": 3.95, "one-shot HSE06": 5.14}, {"member": "at +3% biaxial strain", "r²SCAN+rVV10": 3.99, "one-shot HSE06": 5.18}, {"member": "with its lattice free", "r²SCAN+rVV10": 3.9, "one-shot HSE06": 5.08}], "agreement": {"margin": 0.05, "one-shot HSE06 against r²SCAN+rVV10": {"on_each_member's_sign": {"agree": 6, "disagree": 0}, "on_each_pair's_order": {"agree": 7, "disagree": 0, "too_close_to_tell": 8}, "mean_difference": 1.19, "mean_absolute_difference_as_percent_of_the_mean_size": 29.9, "mean_absolute_difference_in_changes_between_members_as_percent_of_their_mean_size": 3.5}}}, {"quantity": "the crystal's ionisation energy through the film's faces, as their mean, in eV", "methods_and_checks": ["Single points, in VASP unless another code is named, on r²SCAN+rVV10 structures that the learned potential PET-MAD searched, at 0 K with static nuclei. One-shot HSE06 is HSE06's energy and levels on r²SCAN+rVV10's orbitals, without self-consistency. The crystals' ionisation energies in HSE06, one-shot or self-consistent, against 9 from photoemission on oxides and GaN: 7% off on average (our mark is 10%), and 3 are too large in size; the changes between them are 71% off (mark 50%), and 24 of 27 go the right way. This missed our marks. A search with twice the effort, from another seed, found a lower form, by over 0.02 J/m², in 0 of 40 bare films that keep their phase. The largest gain was 0.00 J/m², or 0% of their mean surface energy. The records give the forms so found, but a film with no such start may have missed as much. One-shot gaps are wider than self-consistent ones by 10% in TiO2, 32% in CeO2, and within 5% of them in our other compounds that had both."], "members": [{"member": "at -3% biaxial strain", "r²SCAN+rVV10": 7.57, "one-shot HSE06": 8.31}, {"member": "at -1.5% biaxial strain", "r²SCAN+rVV10": 7.32, "one-shot HSE06": 8.05}, {"member": "at its crystal's own lattice", "r²SCAN+rVV10": 7.16, "one-shot HSE06": 7.89}, {"member": "at +1.5% biaxial strain", "r²SCAN+rVV10": 7.05, "one-shot HSE06": 7.78}, {"member": "at +3% biaxial strain", "r²SCAN+rVV10": 7.0, "one-shot HSE06": 7.72}, {"member": "with its lattice free", "r²SCAN+rVV10": 7.16, "one-shot HSE06": 7.89}], "agreement": {"margin": 0.05, "one-shot HSE06 against r²SCAN+rVV10": {"on_each_member's_sign": {"agree": 6, "disagree": 0}, "on_each_pair's_order": {"agree": 13, "disagree": 0, "too_close_to_tell": 2}, "mean_difference": 0.73, "mean_absolute_difference_as_percent_of_the_mean_size": 10.1, "mean_absolute_difference_in_changes_between_members_as_percent_of_their_mean_size": 2.7}}}, {"quantity": "the mean surface stress, in N/m", "methods_and_checks": ["Single points, in VASP unless another code is named, on r²SCAN+rVV10 structures that the learned potential PET-MAD searched, at 0 K with static nuclei. One-shot HSE06 is HSE06's energy and levels on r²SCAN+rVV10's orbitals, without self-consistency. It hasn't been checked against measurements. A search with twice the effort, from another seed, found a lower form, by over 0.02 J/m², in 0 of 40 bare films that keep their phase. The largest gain was 0.00 J/m², or 0% of their mean surface energy. The records give the forms so found, but a film with no such start may have missed as much."], "members": [{"member": "at -3% biaxial strain", "r²SCAN+rVV10": 4.5}, {"member": "at -1.5% biaxial strain", "r²SCAN+rVV10": 2.86}, {"member": "at its crystal's own lattice", "r²SCAN+rVV10": 2.88}, {"member": "at +1.5% biaxial strain", "r²SCAN+rVV10": 3.1}, {"member": "at +3% biaxial strain", "r²SCAN+rVV10": 3.16}]}]}